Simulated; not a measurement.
{"formula": "La2Rh4InGa3", "space_group": "P-4m2", "property": "electric field gradients and quadrupole couplings", "method": {"name": "r²SCAN", "program": "dft", "known_error": "In our tests on 74 crystals, 83 quadrupole couplings of various elements lay typically 10% from the measured ones, and within 25% four times in five, though small ones can be far off."}, "notes": ["The gradients are for atoms at rest. Vzz is the tensor's principal value of largest size. A coupling is the size of eQVzz/h, for the isotope's tabulated quadrupole moment Q (Stone, IAEA, INDC(NDS)-0833, 2021). A site's number counts its element's sites in the structure's order.", "Spin–orbit coupling is left out, which can move the gradients at and beside In. In our tests it moved some heavy elements' by next to nothing, and Bi's in Bi₂Se₃ by over half."], "caution": "Some of these results are doubtful; see the notes after them.", "values": {"sites": {"La": {"Vzz_1e21_V_per_m2": 2.02, "asymmetry": 0.03, "isotope": "139La", "quadrupole_coupling_size_MHz": 10.1, "highest_NQR_line_MHz": 2.16}, "Rh1": {"Vzz_1e21_V_per_m2": 9.3, "asymmetry": 0.0}, "Rh2": {"Vzz_1e21_V_per_m2": 9.24, "asymmetry": 0.0}, "Rh3": {"Vzz_1e21_V_per_m2": -5.08, "asymmetry": 0.09}, "In": {"Vzz_1e21_V_per_m2": -3.37, "asymmetry": 0.0, "isotope": "115In", "quadrupole_coupling_size_MHz": 62.8, "highest_NQR_line_MHz": 10.5}, "Ga1": {"Vzz_1e21_V_per_m2": -1.7, "asymmetry": 0.0, "Vzz_axis": "along c", "isotope": "69Ga", "quadrupole_coupling_size_MHz": 7.03, "highest_NQR_line_MHz": 3.52}, "Ga2": {"Vzz_1e21_V_per_m2": -4.62, "asymmetry": 0.02, "Vzz_axis": "along c (towards a neighbouring Rh)", "isotope": "69Ga", "quadrupole_coupling_size_MHz": 19.1, "highest_NQR_line_MHz": 9.56}}}, "structure": {"cell": {"a": 4.355, "c": 10.304}, "sites": [["La", "2g", 0, 0.5, 0.2333], ["Rh", "1a", 0, 0, 0], ["Rh", "1b", 0.5, 0.5, 0], ["Rh", "2g", 0, 0.5, 0.6419], ["In", "1c", 0.5, 0.5, 0.5], ["Ga", "1d", 0, 0, 0.5], ["Ga", "2g", 0, 0.5, 0.883]], "relaxed_in": "r²SCAN", "starting_structure": "a calculated one from the Alexandria database"}, "ground_state": {"method": "r²SCAN", "program": "dft", "energy_above_hull_meV_per_atom": 33, "magnetic_order": "none"}, "notes_on_the_results": {"notes": ["By Löwdin's projections, Ga1's p orbital along the axis of Vzz holds 0.73 electrons, and the two across it 0.68 each on average; Ga2's p orbital along the axis of Vzz holds 0.82 electrons, and the two across it 0.72 each on average. These counts move charge from anions to cations, so they compare only between sites with like neighbours, and to about 0.03 electron. In our tests an imbalance of under 0.2 electron followed the gradient poorly.", "At La, Rh1, Rh2, Rh3 and In, a coarser mesh of k-points may change the gradient by up to a quarter, or by 0.04 × 10²¹ V/m² where it is small."]}, "run_times": {"this_property": ["r²SCAN single point with electric field gradients (10 atoms, 2,028 k-points): 32 s on 16 vCPUs (AMD EPYC).", "r²SCAN single point with electric field gradients (10 atoms, 968 k-points): 62 s on 4 vCPUs (AMD EPYC).", "r²SCAN single point (10 atoms, 432 k-points): 45 s on 4 vCPUs (AMD EPYC).", "Together these used 16 vCPU-minutes."]}}